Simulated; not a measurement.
{"property": "migration barrier, by several methods", "host": "Si3N4", "host_structure": "β-phase", "defect": "interstitial O", "charge": -2, "unpaired_electrons": 0, "definition": "The highest point of the lowest path that was found on which the guest can travel without end in at least one direction, counted from the defect's lowest form (a form is a relaxed local minimum), at a fixed charge and spin. As for diffusion in equilibrium, the path needn't pass through that form, though a guest that starts there has to get out of it first. The guest may take a host atom's site while that atom stays beside it (within 3.3 Å for the lowest form, unless the path has a lower one, and about 4.3 Å on the way, or 0.3 Å more in the larger cell). It leaves out the energy to form the defect, and any trapping at others. That path is r²SCAN's, for travel along [0 0 1]. A rough first look in r²SCAN tried the charges +2, 0 and −2, and set aside +2, for which it had no lowest form that held its carriers. This one was taken as the lowest of the rest over part of the gap. It needn't be the stable one at a given Fermi level.", "in_every_method": "The structures are r²SCAN's, in fixed supercells on the host's r²SCAN lattice, and the other methods' values are at those. A method shares the doubts of those that it builds on. There is no zero-point, thermal or spin–orbit term, and the two functionals have no added dispersion term. The values are for supercells with no spin polarisation, and a state with opposite moments on two parts of the defect can be lower. A charged cell has a uniform background, and no correction, which would nearly cancel in a barrier.", "check_against_measurements": "Only the two functionals were set against measurements of anything like this defect. The search can miss a lower form or path, which no later method would mend, and a measured barrier can include trapping or be along a harder direction.", "methods": [{"method": "r²SCAN", "program": "dft", "how": "Plane-wave PAW DFT, on the host's r²SCAN lattice, with the supercell fixed and all atoms free. Forms were relaxed from many starts and joined by climbing-image elastic bands, in r²SCAN at 420 eV, in 126 sites with one mean-value k-point. The search then went on from its low forms and hops in 280 sites with the Γ point. In all it took 116 relaxations and 77 bands in r²SCAN. r²SCAN's barrier is from single points on the deciding structures, at 520 eV with one mean-value k-point. Those runs were made earlier, and aren't among the times below.", "known_error": "It missed 10 loosely measured barriers of interstitials, most in nitrides, by 0.43 eV on average (at worst 1.15 too low).", "barrier_eV": 0.56}, {"method": "HSE06", "program": "dft", "how": "r²SCAN's value, plus the change from r²SCAN to HSE06 in self-consistent single points, in 126 sites at 520 eV with one mean-value k-point.", "known_error": "With its own structures it did about as well as r²SCAN on those.", "barrier_eV": 0.57}, {"method": "RPA+ on r²SCAN's orbitals", "program": "dft", "how": "r²SCAN's value, plus the change from r²SCAN to exact exchange with random-phase correlation and a local short-range correction, evaluated once on r²SCAN's orbitals. That is for the whole cell of 126 sites at 500 eV, without the cores' correlation, at the one k-point (½, ½, 0).", "known_error": "It wasn't checked on this sort of defect, and was no nearer than r²SCAN to other guests' measured barriers. Another k-point moved its change by up to 0.24 eV in a test with a small gap, and by 0.03 or less in four others.", "barrier_eV": 0.52, "each_run_with_its_scf": ["22.5 minutes on 32 vCPUs, with 24 GiB", "24.1 minutes on 32 vCPUs, with 24 GiB"]}, {"method": "RPA+ on HSE06's orbitals", "program": "dft", "how": "HSE06's value, plus the change from HSE06 to exact exchange with random-phase correlation and a local short-range correction, evaluated once on HSE06's orbitals. That is for the whole cell of 126 sites at 500 eV, without the cores' correlation, at the one k-point (½, ½, 0).", "known_error": "It wasn't checked on this sort of defect, and was no nearer than r²SCAN to other guests' measured barriers. Other k-points moved its change by up to 0.05 eV in five hops in Si and Ge.", "barrier_eV": 0.52, "each_run_with_its_scf": ["33.2 minutes on 32 vCPUs, with 32 GiB", "28.1 minutes on 32 vCPUs, with 32 GiB"]}, {"method": "CCSD(T) embedded in RPA+", "program": "dft", "how": "The value in RPA+ on HSE06's orbitals, plus the change when coupled cluster with singles, doubles and perturbative triples replaces it for 64 electrons on and around 1 O, 3 Si and 7 N, in the same cell and at the same k-point. It keeps about 8 to 11 virtual natural orbitals for each occupied one, with an MP2 correction for more. The rest of the crystal stays in RPA+.", "known_error": "It wasn't checked on this sort of defect, and was no nearer than r²SCAN to other guests' measured barriers. A larger region or more virtual orbitals moved it by up to 0.03 eV in five simple closed-shell hops.", "barrier_eV": 0.51, "each_run_with_its_scf_and_rpa": ["64.7 minutes on 32 vCPUs, with 42 GiB", "68.1 minutes on 32 vCPUs, with 42 GiB"]}], "warnings_in_those_runs": {"correlation_precision": "With these settings, the correlated method runs partly below double precision."}, "structures": {"about": "r²SCAN's places in the smaller cell, in Å, of the atoms near the change, at the minimum and then at the saddle, where like atoms are paired by nearness. The saddle needn't lie beside the minimum, so the arrows needn't show a single hop, and an atom's periodic image may be nearer to the guest than the place that is shown. A star marks CCSD(T)'s region.", "unit_cell_ang": [[7.605, 0.0, 0.0], [-3.803, 6.587, 0.0], [0.0, 0.0, 2.906]], "supercell_ang": [[0.0, 0.0, 8.717], [0.0, 13.173, 0.0], [-11.408, -6.587, 0.0]], "atoms": ["O* 0.00 0.00 0.00 → 0.77 -0.21 -0.59", "Si* 1.45 0.73 0.00 → 1.91 0.84 -0.09", "Si* -1.72 0.75 0.00 → -2.13 0.92 -0.01", "Si* 2.71 -1.44 -1.46 → 2.59 -1.35 -1.37", "N* 2.63 -0.53 0.00 → 3.04 -0.51 0.09", "N* -0.84 2.27 0.00 → -0.80 2.03 -0.02", "N* 1.51 1.69 -1.47 → 1.69 1.92 -1.51", "N* 1.29 -2.45 -1.46 → 1.35 -2.58 -1.46", "N* -2.13 -0.07 -1.49 → -2.16 -0.04 -1.46", "N* -2.13 -0.07 1.49 → -2.11 -0.04 1.44", "N* -1.18 -2.33 0.00 → -1.14 -2.27 0.00", "N 1.51 1.69 1.47 → 1.55 1.63 1.44", "Si 0.46 -2.90 0.00 → 0.49 -2.88 0.00", "Si 0.01 2.55 -1.48 → 0.06 2.46 -1.48", "Si 0.01 2.55 1.49 → 0.03 2.44 1.45", "N 2.66 -0.46 -2.89 → 2.64 -0.43 -2.87", "Si -1.96 -1.79 -1.46 → -1.94 -1.76 -1.45", "Si -1.96 -1.79 1.46 → -1.95 -1.77 1.45", "N 1.29 -2.45 1.46 → 1.32 -2.43 1.46", "Si 2.71 -1.44 1.46 → 2.77 -1.44 1.48", "Si 2.44 1.27 -2.86 → 2.48 1.31 -2.90"]}, "run_times": ["r²SCAN single point, in the DFT code, 2 runs (127 atoms): 8 to 11 s each on 16 vCPUs (AMD EPYC).", "HSE06 single point, in the DFT code, 2 runs (127 atoms): 52 to 54 s each on 16 vCPUs (AMD EPYC, Intel Xeon).", "RPA+ single point on r²SCAN's orbitals, in the DFT code, 2 runs (127 atoms): 1,352 to 1,447 s each on 32 vCPUs (AMD EPYC).", "RPA+ single point on HSE06's orbitals, in the DFT code, 2 runs (127 atoms): 1,690 to 1,997 s each on 32 vCPUs (AMD EPYC).", "CCSD(T) within RPA+ single point on HSE06's orbitals, in the DFT code, 2 runs (127 atoms): 3,885 to 4,090 s each on 32 vCPUs (AMD EPYC)."]}